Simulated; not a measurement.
{"defect": "interstitial H", "place": "1.8 Å from the electrode's outer plane at interface 1", "stack": "monoclinic HfO₂(001) between Ti₃AlC(001) electrodes", "series": ["Interstitial H, in a stack of monoclinic HfO₂(001) between Ti₃AlC(001) electrodes, by its depth", "Interstitials at interface 1, in a stack of monoclinic HfO₂(001) between Ti₃AlC(001) electrodes, by the element", "Interstitial H at the interface, for monoclinic HfO₂ between electrodes, by the electrode"], "model": "The clean cell has 276 atoms and an area of 132 Å², with sides of 11.5 and 11.6 Å. It repeats the electrode and the oxide with no vacuum, so it's a shorted capacitor with two interfaces, whose outer planes of metal are 18.8 Å apart. The electrode is 5 atomic planes of cubic antiperovskite Ti₃AlC(001), ending in its planes of Ti and Al, as a stand-in for TiAlC. It's strained by −1.7% and −3.0% in the plane, to fit the oxide, which has r²SCAN's lattice. The oxide has its exact formula, with no further oxygen for the electrode. From interface 1 to 2, its planes of 10 cations have 10, 20, 20, 20, 20, 20 and 10 O atoms before, between and after them. The learned potential PET-MAD annealed its faces from 2200 K, with springs that kept the electrode whole and the layers from mixing. r²SCAN took the lowest of 2 such stacks, tried 14 local disturbances on it (none of the last round lowered it by over 0.06 eV), and relaxed its atoms and period. It is one model, and a real interface has many structures.", "method": "Plane-wave PAW DFT, with waves that fade out about a cutoff of 510 eV and end at 561, a shifted 2×2×1 k-mesh and 0.2 eV of Gaussian smearing, extrapolated to none. The meta-GGA r²SCAN relaxed all the atoms. The screened hybrid HSE06, the meta-GGA LAK and the GGA PBEsol are single points on its structures. Each functional's last run had a search for lower electronic states, and a free spin unless a note says otherwise. A hybrid gives the oxide the widest gap of these, and is the least suited to the metal. The learned potential PET-MAD tried it in 14 voids of this region, and relaxed 27 more starts around the best. r²SCAN relaxed 5 of the resulting forms. Before r²SCAN's lowest form was chosen, another learned potential relaxed 64 distortions of the best so far, which gave no new form to try. The lattice is the clean stack's. Every formation energy includes r²SCAN's step to a 4×4×1 mesh, which is −0.00 eV. The oxide's band edges are its bulk's in the same functional, lined up by the potential at its inner atoms. The cell is neutral, so any charge on the defect comes from the electrodes, whose Fermi level sets it. Every value is for this cell's 7.5 × 10¹³ defects per cm², with no correction to a lone defect. Inside the oxide that density favours smaller charges, lowers a positive defect's levels and raises a negative one's. No value has vibrations or temperature.", "known_errors": "Against 10 measured barriers for electrons, in stacks with stoichiometric interfaces, HSE06 was 1.34 eV off on average (42% of their size), mostly too low. That failed our check, as it did no better between like cases than predicting no change. Against 8 measured barriers for electrons, in stacks with oxidised interfaces, HSE06 was 0.80 eV off on average (25% of their size), mostly too low. That failed our check, as it did no better between like cases than predicting no change. A defect's shift of the barrier had the measured sign in 9 of 9 cases in HSE06, as a median over sites, though 7 of those medians were under 0.1 eV. No formation energy or size of a shift was checked. Where this model's barriers differ from a real gate's, a defect inside the oxide can take another charge there, and its energy differs by about its charge times that. In r²SCAN, doubling the cell's area (at one k-point) lowered the formation energies of charged defects inside the oxide by 0.07 to 0.21 eV in HfO₂ (four cases, averaging 3.5% of their mean size) and by 0.4 to 0.5 eV in SiO₂ (three, 23%). It moved two in amorphous Al₂O₃ by −0.1 and +0.7 eV, the second of which had rebuilt the small cell's glass, and two at an interface by up to 0.06 eV. A harder search, from other random starts, agreed within 0.02 eV in 22 of 23 sampled cases, and lowered one O vacancy in a glass by 1.4 eV (23%). Both used only PET-MAD. Further starts from another learned potential lowered 5 of 50 cases by over 0.1 eV, by a median of 0.4 eV (19%) and up to 4.8, and the method says whether this case had those. No search annealed, so a lower form can still be missed, above all in a glass.", "notes": ["In PBEsol the oxide's inner atoms hold a little charge at the Fermi level, in the tails of the electrode's states or in states of their own.", "With a free spin HSE06 makes a false magnet of this electrode (0.12 μB on its average atom), so its values here have no spin."], "conventions": "A formation energy exchanges atoms with H₂ molecules. Edges and peaks count from the Fermi level, and the near atoms' places from the defect, with z rising through the oxide from interface 1 to 2. The barrier runs from the Fermi level to the oxide's conduction edge. The bands' shift fades towards a far electrode because the two are shorted. The barrier's shift follows that of the bands back to the nearer interface, and a positive one raises the electrode's effective work function. A peak is one in the density of Kohn–Sham states on the oxide's atoms near the defect, between −5 and +2.8 eV, and isn't a charge transition level. An orbital of both spins that lay wholly on those atoms would count as two states.", "formation_energy_eV": {"HSE06": -0.59, "LAK": -0.57, "r²SCAN": -0.62, "PBEsol": -0.7}, "electron_barrier_of_the_clean_interface_eV": {"HSE06": 0.85, "LAK": 0.69, "r²SCAN": 0.57, "PBEsol": 0.41}, "shift_of_that_barrier_eV": {"HSE06": 0.02, "LAK": 0.03, "r²SCAN": 0.03, "PBEsol": 0.01}, "agreement_of_the_functionals": {"formation_energy": "the same sign in all, with a spread of 0.13 eV, or 21% of its mean size", "shift_of_the_barrier": "within 0.02 eV of zero in some, with a spread of 0.02 eV"}, "relaxed_structure": {"r²SCAN": {"bonds_angstrom": {"H277": {"Hf114": 2.05, "Ti86": 2.05, "Hf109": 2.09}}, "new_bonds_between_host_atoms_angstrom": {"Al91–O99": 2.01}, "largest_move_of_a_host_atom_angstrom": {"within 5 Å": 0.67, "beyond": 0.14}, "near_atoms_angstrom": {"H277": [0.0, 0.0, 0.0], "Hf114": [-0.75, 1.59, 1.06], "Ti86": [0.57, 0.92, -1.74], "Hf109": [0.07, -1.95, 0.77], "O99": [0.76, 2.3, -0.26], "O129": [-0.48, -0.43, 2.45], "O105": [-1.95, -1.85, 0.2], "O118": [1.79, -1.23, 1.62], "Al94": [0.77, -1.76, -2.1], "O123": [1.13, 1.68, 2.21], "Al93": [-2.13, 0.95, -2.02], "Ti95": [-2.01, -1.72, -1.78], "O120": [-2.64, 1.06, 1.61], "O102": [3.42, 0.88, 0.18], "O104": [-1.55, 3.32, 0.23], "Hf108": [2.46, 2.58, 0.9], "Hf138": [1.36, -0.14, 3.43]}}}, "other_minima_without_the_electronic_search": {"r²SCAN": [{"eV_higher": 0.13, "bonded_to": "one Hf and one Ti", "spin_in_the_oxide_muB": 0.2}, {"eV_higher": 0.31, "bonded_to": "one Hf and one Ti", "spin_in_the_oxide_muB": 0.1}]}, "electrons": {"HSE06": {"oxide_edges_nearest_the_defect_in_the_clean_stack_eV": {"valence": -4.83, "conduction": 0.85}, "those_edges_as_the_layer_of_defects_shifts_them_eV": {"valence": -4.82, "conduction": 0.86}, "peaks_that_it_adds_in_that_gap": "none found", "bader_electrons_gained_by_the_electrode": -0.51, "bader_charges": {"H277": -0.67, "Hf114": 2.61, "Ti86": 1.26, "Hf109": 2.45}, "their_changes_from_the_clean_stack": {"Hf114": 0.01, "Ti86": -0.01, "Hf109": 0.11}, "shift_of_the_oxide's_bands_eV_by_distance_from_that_interface": {"4 Å": 0.01, "7 Å": 0.01, "10 Å": 0.01, "12 Å": 0.0, "15 Å": 0.0}}, "LAK": {"oxide_edges_nearest_the_defect_in_the_clean_stack_eV": {"valence": -4.11, "conduction": 0.69}, "those_edges_as_the_layer_of_defects_shifts_them_eV": {"valence": -4.09, "conduction": 0.71}, "peaks_that_it_adds_in_that_gap": "none found", "bader_electrons_gained_by_the_electrode": -0.52, "bader_charges": {"H277": -0.69, "Hf114": 2.63, "Ti86": 1.39, "Hf109": 2.48}, "their_changes_from_the_clean_stack": {"Hf114": 0.02, "Ti86": -0.02, "Hf109": 0.11}, "spin_on_the_near_atoms_muB": 0.0, "shift_of_the_oxide's_bands_eV_by_distance_from_that_interface": {"4 Å": 0.02, "7 Å": 0.02, "10 Å": 0.01, "12 Å": 0.01, "15 Å": 0.0}}, "r²SCAN": {"oxide_edges_nearest_the_defect_in_the_clean_stack_eV": {"valence": -4.02, "conduction": 0.57}, "those_edges_as_the_layer_of_defects_shifts_them_eV": {"valence": -4.0, "conduction": 0.58}, "peaks_that_it_adds_in_that_gap": "none found", "bader_electrons_gained_by_the_electrode": -0.5, "bader_charges": {"H277": -0.67, "Hf114": 2.56, "Ti86": 1.26, "Hf109": 2.41}, "their_changes_from_the_clean_stack": {"Hf114": 0.01, "Ti86": 0.0, "Hf109": 0.12}, "spin_on_the_near_atoms_muB": 0.02, "shift_of_the_oxide's_bands_eV_by_distance_from_that_interface": {"4 Å": 0.02, "7 Å": 0.01, "10 Å": 0.01, "12 Å": 0.0, "15 Å": 0.0}}, "PBEsol": {"oxide_edges_nearest_the_defect_in_the_clean_stack_eV": {"valence": -3.56, "conduction": 0.41}, "those_edges_as_the_layer_of_defects_shifts_them_eV": {"valence": -3.56, "conduction": 0.41}, "peaks_that_it_adds_in_that_gap": "none found", "bader_electrons_gained_by_the_electrode": -0.48, "bader_charges": {"H277": -0.62, "Hf114": 2.44, "Ti86": 1.13, "Hf109": 2.28}, "their_changes_from_the_clean_stack": {"Hf114": 0.01, "Ti86": 0.0, "Hf109": 0.1}, "spin_on_the_near_atoms_muB": 0.0, "shift_of_the_oxide's_bands_eV_by_distance_from_that_interface": {"4 Å": 0.01, "7 Å": 0.0, "10 Å": 0.0, "12 Å": 0.0, "15 Å": 0.0}}}, "run_times": ["survey of an interstitial's places with the learned potential PET-MAD (277 atoms): 85 s on 16 vCPUs (Intel Xeon).", "search of the defect's forms with the learned potential PET-MAD (277 atoms): 612 s on 16 vCPUs (AMD EPYC).", "relaxation with r²SCAN (276 atoms): 187 s on 16 vCPUs (AMD EPYC).", "single point with r²SCAN, 3 runs (276 to 277 atoms): 1,720 to 3,830 s each on 32 vCPUs (AMD EPYC, Intel Xeon).", "relaxation with r²SCAN, 6 runs (276 to 277 atoms): 1,048 to 3,330 s each on 32 vCPUs (AMD EPYC, Intel Xeon).", "relaxations with a learned potential, and not DFT (277 atoms): 10 s on one shared H100.", "single point with r²SCAN, 2 runs (276 to 277 atoms): 90 to 109 s each on one H200.", "single point with HSE06, 3 runs (276 to 277 atoms): 98 to 821 s each on one H200.", "single point with LAK, 2 runs (276 to 277 atoms): 1,757 to 2,055 s each on 32 vCPUs (AMD EPYC).", "single point with PBEsol, 2 runs (276 to 277 atoms): 1,761 to 4,032 s each on 32 vCPUs (AMD EPYC, Intel Xeon)."]}